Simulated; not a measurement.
{"material": "Ir(001) on ReO₃(110) (rhenium trioxide structure)", "family": "metal films on metallic oxides", "design": {"metal": "Ir(001)", "substrate": "ReO3(110)"}, "interface": "Ir(001) on ReO₃(110) (rhenium trioxide structure)", "metal_structure": "fcc", "model": "A clean film on a clean face, at 0 K. It is strained to a common cell with at least six of its atoms to a layer, and never to a smaller one or a multiple of that, even where the two lattices match, so it usually meets the face at many different sites. The work of adhesion is the work to part them, or twice the metal's surface energy if that is less. The contact angle follows from it by the Young–Dupré equation.", "method": "r²SCAN+rVV10 with PAW at 450 eV, in the DFT code. The learned potential PET-MAD searched for the face's reconstruction and the film's placing, and DFT relaxed the lowest that it found, with the ceramic's lower half held and the film's outer layers rigid. There is no dipole correction. The ceramic's surface energy is that of the lowest reconstruction that PET-MAD found in short searches of the face's smallest cell and of larger ones, by r²SCAN+rVV10, with its own PAW datasets and a smooth cutoff centred on 540 eV. It was relaxed on the slab's top, and the underside's share was taken off, so that the value is for a slab with it on both faces. A longer search might lower it. Each material's crystal, the ceramic's surface energy, the metal's and an insulator's band edges were calculated once beforehand, and aren't among this design's timed runs. The crystals and edges are from the DFT code, and a surface energy whose method isn't given above is from the DFT code.", "check_against_measurements": {"summary": "No measurement of wetting was found for these crystals, so the values are unchecked. On insulating oxides and halides, the same method's changes were 0.73 J/m² off, against 0.84 for predicting none.", "properties": {}}, "known_limit": "There is no Hubbard U, and no spin unless the metal is a magnet, so the oxide's metal ions at the cut face may be poorly described.", "warnings": ["This face is polar, so half of its outermost plane was moved to the slab's other side. A real one may be compensated otherwise."], "caution": "Some of these results are doubtful; see the notes after them.", "work_of_adhesion_J_per_m2": null, "work_to_part_J_per_m2": null, "work_to_part_before_sides_relax_J_per_m2": null, "work_to_part_by_PET_MAD_J_per_m2": null, "given_back_as_sides_relax_J_per_m2": null, "contact_angle_degrees": null, "metal_surface_energy_J_per_m2": 3.55, "ceramic_surface_energy_mean_of_both_faces_J_per_m2": 0.85, "first_layer_above_highest_ceramic_atom_angstrom": 1.44, "first_layer_to_nearest_ceramic_atom": {"Ir–O": {"least_angstrom": 1.98, "mean_angstrom": 2.16, "film_atoms": 8, "film_atoms_near_the_least": 7, "near_means_within_angstrom": 0.35}, "Ir–Re": {"least_angstrom": 2.61, "mean_angstrom": 3.24, "film_atoms": 8, "film_atoms_near_the_least": 3, "near_means_within_angstrom": 0.35}}, "in_the_top_angstrom_of_a_cell_of_the_bare_face": "1 O, for the reconstruction under the film", "area_angstrom2": 59.4, "film_principal_strains": [0.0347, -0.0245], "angle_as_laid_between_film_shortest_in_plane_bond_and_face_shortest_repeat_degrees": 0.0, "k_mesh": [5, 2, 1], "crystals": ["ReO₃ is indexed in Pm-3m, with a = 3.740 Å, as DFT relaxed it. It started from the Crystallography Open Database's entry 1010031, which PET-MAD relaxed first."], "structure_relaxed_by_PET_MAD": {"cell_angstrom": [[-5.29, 0.0, 0.0], [0.0, -11.221, 0.0], [0.0, 0.0, 28.857]], "elements": ["O", "O", "O", "Re", "Re", "Re", "O", "O", "O", "O", "O", "O", "O", "O", "O", "Re", "Re", "Re", "O", "O", "O", "O", "O", "O", "O", "O", "O", "Re", "Re", "Re", "O", "O", "O", "O", "O", "O", "O", "O", "O", "Re", "Re", "Re", "O", "O", "O", "O", "O", "O", "Ir", "Ir", "Ir", "Ir", "Ir", "Ir", "Ir", "Ir", "Ir", "Ir", "Ir", "Ir", "Ir", "Ir", "Ir", "Ir", "Ir", "Ir", "Ir", "Ir", "Ir", "Ir", "Ir", "Ir", "Ir", "Ir", "Ir", "Ir", "Ir", "Ir", "Ir", "Ir"], "positions_angstrom": [[-0.023, -7.48, 5.5], [-0.023, -3.739, 5.5], [-0.023, -11.22, 5.5], [-5.28, -7.484, 7.196], [-5.28, -3.743, 7.196], [-5.28, -0.003, 7.196], [-5.279, -5.611, 7.261], [-5.279, -1.871, 7.261], [-5.279, -9.351, 7.261], [-3.839, -7.48, 8.269], [-3.839, -3.74, 8.269], [-3.839, -11.221, 8.269], [-1.383, -7.48, 8.324], [-1.383, -3.74, 8.324], [-1.383, -11.221, 8.324], [-2.642, -7.48, 9.772], [-2.642, -3.74, 9.772], [-2.642, -11.221, 9.772], [-2.646, -5.61, 9.753], [-2.646, -1.87, 9.753], [-2.646, -9.35, 9.753], [-1.322, -7.481, 11.059], [-1.322, -3.74, 11.059], [-1.322, 0.0, 11.059], [-3.967, -7.481, 11.059], [-3.967, -3.74, 11.059], [-3.967, 0.0, 11.059], [0.004, -7.458, 12.396], [0.002, -3.768, 12.396], [0.035, -0.003, 12.377], [-5.304, -5.614, 12.322], [-5.293, -1.896, 12.446], [-5.292, -9.332, 12.448], [-3.907, -7.338, 13.696], [-3.91, -3.889, 13.698], [-3.809, -11.226, 13.562], [-1.244, -7.315, 13.875], [-1.247, -3.918, 13.87], [-1.103, -11.225, 13.849], [-2.668, -7.555, 15.008], [-2.67, -3.678, 15.006], [-2.583, -11.227, 14.901], [-2.794, -5.613, 15.569], [-2.487, -1.86, 14.835], [-2.491, -9.372, 14.836], [-4.159, -8.072, 16.226], [-4.162, -3.16, 16.222], [-4.128, -0.012, 16.164], [-2.713, -8.353, 17.594], [-2.778, -5.623, 17.66], [-2.713, -2.894, 17.592], [-2.695, -11.233, 17.55], [-5.507, -8.369, 17.638], [-5.449, -5.627, 17.775], [-5.51, -2.884, 17.635], [-5.5, -11.235, 17.586], [-4.132, -9.835, 19.536], [-4.113, -7.018, 19.561], [-4.114, -4.227, 19.56], [-4.132, -1.411, 19.536], [-1.484, -9.835, 19.46], [-1.48, -7.047, 19.565], [-1.479, -4.202, 19.565], [-1.482, -1.417, 19.461], [-2.81, -8.429, 21.44], [-2.81, -5.624, 21.44], [-2.81, -2.818, 21.44], [-2.81, -11.234, 21.44], [-5.455, -8.429, 21.44], [-5.455, -5.624, 21.44], [-5.455, -2.818, 21.44], [-5.455, -11.234, 21.44], [-4.132, -9.832, 23.357], [-4.132, -7.026, 23.357], [-4.132, -4.221, 23.357], [-4.132, -1.416, 23.357], [-1.488, -9.832, 23.357], [-1.488, -7.026, 23.357], [-1.488, -4.221, 23.357], [-1.488, -1.416, 23.357]]}, "structure_relaxed_by_DFT": {"cell_angstrom": [[-5.29, 0.0, 0.0], [0.0, -11.221, 0.0], [0.0, 0.0, 28.857]], "elements": ["O", "O", "O", "Re", "Re", "Re", "O", "O", "O", "O", "O", "O", "O", "O", "O", "Re", "Re", "Re", "O", "O", "O", "O", "O", "O", "O", "O", "O", "Re", "Re", "Re", "O", "O", "O", "O", "O", "O", "O", "O", "O", "Re", "Re", "Re", "O", "O", "O", "O", "O", "O", "Ir", "Ir", "Ir", "Ir", "Ir", "Ir", "Ir", "Ir", "Ir", "Ir", "Ir", "Ir", "Ir", "Ir", "Ir", "Ir", "Ir", "Ir", "Ir", "Ir", "Ir", "Ir", "Ir", "Ir", "Ir", "Ir", "Ir", "Ir", "Ir", "Ir", "Ir", "Ir"], "positions_angstrom": [[-0.023, -7.48, 5.5], [-0.023, -3.739, 5.5], [-0.023, -11.22, 5.5], [-5.28, -7.484, 7.196], [-5.28, -3.743, 7.196], [-5.28, -0.003, 7.196], [-5.279, -5.611, 7.261], [-5.279, -1.871, 7.261], [-5.279, -9.351, 7.261], [-3.839, -7.48, 8.269], [-3.839, -3.74, 8.269], [-3.839, -11.221, 8.269], [-1.383, -7.48, 8.324], [-1.383, -3.74, 8.324], [-1.383, -11.221, 8.324], [-2.642, -7.48, 9.772], [-2.642, -3.74, 9.772], [-2.642, -11.221, 9.772], [-2.646, -5.61, 9.753], [-2.646, -1.87, 9.753], [-2.646, -9.35, 9.753], [-1.322, -7.481, 11.059], [-1.322, -3.74, 11.059], [-1.322, 0.0, 11.059], [-3.967, -7.481, 11.059], [-3.967, -3.74, 11.059], [-3.967, 0.0, 11.059], [-0.001, -7.459, 12.39], [-0.001, -3.763, 12.39], [0.044, -0.001, 12.388], [-5.291, -5.611, 12.316], [-5.293, -1.885, 12.433], [-5.294, -9.337, 12.433], [-3.869, -7.368, 13.644], [-3.868, -3.856, 13.643], [-3.77, -11.222, 13.526], [-1.228, -7.317, 13.868], [-1.227, -3.907, 13.868], [-1.09, -11.223, 13.858], [-2.667, -7.558, 14.987], [-2.666, -3.667, 14.985], [-2.568, -11.223, 14.913], [-2.813, -5.613, 15.482], [-2.444, -1.856, 14.83], [-2.444, -9.369, 14.831], [-4.205, -8.116, 16.109], [-4.204, -3.116, 16.11], [-4.171, -0.006, 16.074], [-2.791, -8.351, 17.552], [-2.836, -5.619, 17.557], [-2.791, -2.887, 17.552], [-2.763, -11.229, 17.52], [-5.564, -8.332, 17.53], [-5.498, -5.619, 17.654], [-5.564, -2.907, 17.53], [-5.544, -11.229, 17.503], [-4.175, -9.836, 19.432], [-4.16, -6.998, 19.459], [-4.16, -4.241, 19.459], [-4.175, -1.403, 19.432], [-1.513, -9.819, 19.367], [-1.511, -7.036, 19.453], [-1.511, -4.203, 19.453], [-1.513, -1.419, 19.367], [-2.845, -8.425, 21.343], [-2.845, -5.62, 21.343], [-2.845, -2.814, 21.343], [-2.845, -11.23, 21.343], [-5.49, -8.425, 21.343], [-5.49, -5.62, 21.343], [-5.49, -2.814, 21.343], [-5.49, -11.23, 21.343], [-4.168, -9.827, 23.26], [-4.168, -7.022, 23.26], [-4.168, -4.217, 23.26], [-4.168, -1.412, 23.26], [-1.523, -9.827, 23.26], [-1.523, -7.022, 23.26], [-1.523, -4.217, 23.26], [-1.523, -1.412, 23.26]]}, "notes_on_the_results": {"warnings": ["The film wasn't laid on the reconstruction whose surface energy is given, but on a costlier one. On the lower one its height, its structure and any barrier could differ a good deal."], "why_null": "Values of work_of_adhesion_J_per_m2, work_to_part_J_per_m2, work_to_part_before_sides_relax_J_per_m2, work_to_part_by_PET_MAD_J_per_m2, given_back_as_sides_relax_J_per_m2 and contact_angle_degrees that aren't known to be sound are left out."}, "run_times": ["search of a film's placings with PET-MAD (80 atoms): 79 s on 16 vCPUs (AMD EPYC).", "r²SCAN+rVV10 relaxation of a slab, 5 runs (32 to 80 atoms): 24 to 582 s each on 16 vCPUs (AMD EPYC, Intel Xeon)."]}